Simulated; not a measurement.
{"formula": "CaSi2O5", "space_group": "C2/c", "property": "relaxed structure and ground state", "method": {"name": "MS2", "program": "VASP 6.6.1", "in_general": "The crystal is relaxed with density functional theory in VASP, a plane-wave PAW code, using MS2, a meta-GGA functional, with spin. DFT starts from a learned potential's guess (PET-MAD or PET-OMat) where that lies near the starting structure, and from the starting structure too where the guess goes far. A few collinear magnetic orders are tried wherever a moment survives, and the relaxation keeps the starting symmetry unless such an order lowers it. All this is at 0 K, for perfectly ordered crystals, without zero-point energy, spin–orbit coupling, a Hubbard U or long-range dispersion forces. VASP gives the energies, forces and stresses, and our own optimiser moves the atoms and the cell, with the stress corrected for the finite cutoff. In our tests, runs on one structure settled in states up to 0.17 eV per atom apart, and volumes were up to 8% too small."}, "values": {"volume_Å3_per_atom": 10.03, "density_g_per_cm3": 3.65, "formation_energy_eV_per_atom": -2.931, "band_gap_eV": 5.54, "least_direct_gap_eV": 5.75, "magnetic_order": "none"}, "structure": {"cell": {"a": 6.358, "b": 8.39, "c": 6.558, "beta": 113.41}, "sites": [["Ca", "4e", 0, 0.3295, 0.25], ["Si", "4a", 0, 0, 0], ["Si", "4e", 0, 0.6867, 0.25], ["O", "4e", 0, 0.0602, 0.25], ["O", "8f", 0.0967, 0.1998, 0.6037], ["O", "8f", 0.1973, 0.4327, 0.9138]], "relaxed_in": "MS2", "starting_structure": "a guess that was made from an entry of the Crystallography Open Database, and that a learned potential may have relaxed", "before_relaxation": {"space_group": "C2/c", "cell": {"a": 6.407, "b": 8.484, "c": 6.623, "beta": 113.15}, "sites": [["Ca", "4e", 0, 0.3291, 0.25], ["Si", "4a", 0, 0, 0], ["Si", "4e", 0, 0.686, 0.25], ["O", "4e", 0, 0.0596, 0.25], ["O", "8f", 0.0958, 0.2003, 0.6029], ["O", "8f", 0.1967, 0.4331, 0.9132]]}}, "notes_on_the_results": {"notes": ["Relaxed CaSi₂O₅: space group C2/c, 16 atoms in the primitive cell, 10.03 Å³ per atom, 3.65 g/cm³", "Neighbours: Ca has 9 O (7 at 2.26 to 2.41 and 2 at 3.06 Å) and 1 Si at 3.00 Å [2 more O at 3.37 Å]. Si1 has 6 O (2 at 1.72, 2 at 1.82 and 2 at 1.86 Å) [SiO₆ octahedron]. Si2 has 4 O at 1.63 Å [SiO₄ tetrahedron, angles 104 to 112°]. O1 has 2 Si at 1.72 Å (146° apart) and 1 Ca at 2.26 Å. O2 has 2 Si at 1.63 and 1.82 Å (127° apart) and 2 Ca at 2.37 and 2.41 Å. O3 has 2 Si at 1.63 and 1.86 Å (145° apart) and 2 Ca at 2.37 and 3.06 Å. The shortest Si–Si distance is 3.10 Å and Ca–Ca 3.79 Å.", "Formation energy: −2.931 eV per atom, from fcc Ca (space group Fm-3m), Si (space group Fd-3m) and O₂ molecules.", "Magnetism: no moments survive from a start with parallel spins.", "Band gap (MS2): 5.54 eV, indirect, from a point near k = (0.42, 0.04, −0.21) to Γ. The least direct gap is 5.75 eV, at Γ. Here k is in the reciprocal axes of the conventional cell."]}, "run_times": {"this_calculation": ["The learned potential PET-MAD, first guess at the structure, which DFT may not use (16 atoms): 13 s on 4 vCPUs (AMD EPYC).", "VASP, MS2 single point (16 atoms, 36 k-points, spin-polarised, light settings): 3.2 min on 4 vCPUs (Intel Xeon).", "VASP, MS2 single point (16 atoms, 144 k-points): 1.7 min on 16 vCPUs (Intel Xeon).", "The learned potential PET-OMat, finite-difference Hessian to precondition DFT's relaxation (16 atoms): 10 s on 4 vCPUs (AMD EPYC).", "VASP, MS2 relaxation (16 atoms, 36 k-points, 3 steps): 2.0 min on 16 vCPUs (Intel Xeon).", "VASP, MS2 single point with band energies (16 atoms, 63 k-points, bands at 158 k-points): 5.1 min on 16 vCPUs (Intel Xeon).", "Together these used 2.6 vCPU-hours."]}}